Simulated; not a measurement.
{"material": "amorphous Ge₁O₁.₄₅N₀.₃₆ on GaN", "family": "amorphous insulators on GaN and silicon carbide", "design": {"channel": "GaN", "host": "Ge", "guest": null, "share": 0.5, "nitrogen": 0.2}, "what": "one periodic stack of amorphous Ge₁O₁.₄₅N₀.₃₆ and GaN(0001), with two interfaces", "formula": "Ga120Ge44H18N138O70", "method": "Quenched from the melt with the learned potential PET-MAD, and partly relaxed in r²SCAN with the channel's inner planes held. The barriers use this stack's line-up, HSE06 edges for the channel, and dielectric-dependent PBE0 edges for the vibrating glass. The channel is two mirrored halves, whose backs are capped with hydrogen and face each other across a gap.", "check_against_measurements": {"summary": "Barriers for holes were compared with 18 photoemission values from three groups, mostly of simple oxides on GaN. A change of insulator within one group's values was 0.63 eV off, against 1.03 eV for predicting no change, but among the metal oxides alone it was hardly better than predicting no change. Barriers for electrons failed the same check (1.6 eV off, no better than no change), and oxynitrides, the interface's own dipole and the other properties are unchecked.", "properties": {"barrier for holes": {"bar": "missed, with an error in a change of 0.63 eV, where 0.5 was allowed and predicting no change gives 1.03", "least_change_taken_as_resolved": "0.65 eV"}}, "failed": {"barrier for electrons": "an error in a change of 1.63 eV, against a bar of 0.50 and 1.60 for predicting no change"}}, "known_limit": "Against 12 measured cases on GaN and SiC, ten of this method's conduction edges were within about 0.8 eV, as often high as low. MgO's was about 3 eV too low, and that of an oxide of Al and Ti 1.5 eV too high. So a change in the barrier for electrons between insulators was no better than predicting none.", "caveats": ["By our own rule, a cell is partly crystallised if its cations' strongest Bragg peak is over half a perfect crystal's. Glassy ones have 0.15 to 0.4 of it, and some lie between.", "The hybrid's gaps of these glasses can miss those of real films by about 2 eV either way. Silica's is 9.9 eV against a measured 8.9 (Afanas'ev and Stesmans, 2000), and MgO's barriers on GaN are 2.3 eV for holes and 0.1 for electrons, against a measured 1.2 and 2.8 (Supardan and colleagues, 2019)."], "quench_ps": 13.8, "partly_crystallised": false, "strongest_bragg_peak_of_the_cations": 0.269, "barriers_ev": {"electrons": null, "holes": null}, "r2scan_gap_at_one_k_point_ev": 0.016, "largest_force_left_ev_angstrom": 0.075, "structure_from_learned_potential": {"lattice_angstrom": [[9.567, 5.524, 0.0], [-9.567, 5.524, 0.0], [0.0, 0.0, 49.339]], "sites_fractional": [["Ga", 0.0056, 0.5009, 0.5668], ["Ga", 0.1745, 0.8395, 0.5695], ["Ga", 0.0046, 0.9961, 0.5676], ["Ga", 0.1679, 0.3289, 0.5681], ["Ga", 0.3336, 0.6624, 0.5693], ["Ga", 0.3405, 0.172, 0.5696], ["Ga", 0.5032, 0.4984, 0.572], ["Ga", 0.6703, 0.8305, 0.5678], ["Ga", 0.5061, 0.9991, 0.5691], ["Ga", 0.6738, 0.3356, 0.5691], ["Ga", 0.8428, 0.67, 0.5688], ["Ga", 0.8345, 0.1639, 0.567], ["N", 0.1718, 0.6706, 0.5556], ["N", 0.345, 0.0074, 0.556], ["N", 0.1707, 0.1645, 0.5554], ["N", 0.3352, 0.4945, 0.5564], ["N", 0.5017, 0.829, 0.5559], ["N", 0.511, 0.3387, 0.5555], ["N", 0.672, 0.6653, 0.5558], ["N", 0.8355, 0.9986, 0.555], ["N", 0.6707, 0.1669, 0.5553], ["N", 0.8385, 0.5022, 0.5552], ["N", 0.0046, 0.8334, 0.5542], ["N", 0.0032, 0.3288, 0.5547], ["Ga", 0.1677, 0.6681, 0.5163], ["Ga", 0.3349, 0.0015, 0.5167], ["Ga", 0.1676, 0.1663, 0.5162], ["Ga", 0.3344, 0.4992, 0.5168], ["Ga", 0.5001, 0.8326, 0.5164], ["Ga", 0.5018, 0.3348, 0.5167], ["Ga", 0.6672, 0.6657, 0.5167], ["Ga", 0.8335, 0.9996, 0.5158], ["Ga", 0.6666, 0.1669, 0.5161], ["Ga", 0.8332, 0.5004, 0.5162], ["Ga", 0.0003, 0.8329, 0.5157], ["Ga", 0.0006, 0.3324, 0.5156], ["N", 0.0, 0.5, 0.5031], ["N", 0.1667, 0.8333, 0.5031], ["N", 0.0, 0.0, 0.5031], ["N", 0.1667, 0.3333, 0.5031], ["N", 0.3333, 0.6667, 0.5031], ["N", 0.3333, 0.1667, 0.5031], ["N", 0.5, 0.5, 0.5031], ["N", 0.6667, 0.8333, 0.5031], ["N", 0.5, 0.0, 0.5031], ["N", 0.6667, 0.3333, 0.5031], ["N", 0.8333, 0.6667, 0.5031], ["N", 0.8333, 0.1667, 0.5031], ["Ga", 0.0, 0.5, 0.4634], ["Ga", 0.1667, 0.8333, 0.4634], ["Ga", 0.0, 0.0, 0.4634], ["Ga", 0.1667, 0.3333, 0.4634], ["Ga", 0.3333, 0.6667, 0.4634], ["Ga", 0.3333, 0.1667, 0.4634], ["Ga", 0.5, 0.5, 0.4634], ["Ga", 0.6667, 0.8333, 0.4634], ["Ga", 0.5, 0.0, 0.4634], ["Ga", 0.6667, 0.3333, 0.4634], ["Ga", 0.8333, 0.6667, 0.4634], ["Ga", 0.8333, 0.1667, 0.4634], ["N", 0.1667, 0.6667, 0.4504], ["N", 0.3333, 1.0, 0.4504], ["N", 0.1667, 0.1667, 0.4504], ["N", 0.3333, 0.5, 0.4504], ["N", 0.5, 0.8333, 0.4504], ["N", 0.5, 0.3333, 0.4504], ["N", 0.6667, 0.6667, 0.4504], ["N", 0.8333, 1.0, 0.4504], ["N", 0.6667, 0.1667, 0.4504], ["N", 0.8333, 0.5, 0.4504], ["N", 0.0, 0.8333, 0.4504], ["N", 1.0, 0.3333, 0.4504], ["Ga", 0.1667, 0.6667, 0.4108], ["Ga", 0.3333, 1.0, 0.4108], ["Ga", 0.1667, 0.1667, 0.4108], ["Ga", 0.3333, 0.5, 0.4108], ["Ga", 0.5, 0.8333, 0.4108], ["Ga", 0.5, 0.3333, 0.4108], ["Ga", 0.6667, 0.6667, 0.4108], ["Ga", 0.8333, 1.0, 0.4108], ["Ga", 0.6667, 0.1667, 0.4108], ["Ga", 0.8333, 0.5, 0.4108], ["Ga", 0.0, 0.8333, 0.4108], ["Ga", 1.0, 0.3333, 0.4108], ["N", 0.0, 0.5, 0.3978], ["N", 0.1667, 0.8333, 0.3978], ["N", 0.0, 0.0, 0.3978], ["N", 0.1667, 0.3333, 0.3978], ["N", 0.3333, 0.6667, 0.3978], ["N", 0.3333, 0.1667, 0.3978], ["N", 0.5, 0.5, 0.3978], ["N", 0.6667, 0.8333, 0.3978], ["N", 0.5, 0.0, 0.3978], ["N", 0.6667, 0.3333, 0.3978], ["N", 0.8333, 0.6667, 0.3978], ["N", 0.8333, 0.1667, 0.3978], ["Ga", 0.0, 0.5, 0.3581], ["Ga", 0.1667, 0.8333, 0.3581], ["Ga", 0.0, 0.0, 0.3581], ["Ga", 0.1667, 0.3333, 0.3581], ["Ga", 0.3333, 0.6667, 0.3581], ["Ga", 0.3333, 0.1667, 0.3581], ["Ga", 0.5, 0.5, 0.3581], ["Ga", 0.6667, 0.8333, 0.3581], ["Ga", 0.5, 0.0, 0.3581], ["Ga", 0.6667, 0.3333, 0.3581], ["Ga", 0.8333, 0.6667, 0.3581], ["Ga", 0.8333, 0.1667, 0.3581], ["N", 0.1667, 0.6667, 0.3451], ["N", 0.3333, 1.0, 0.3451], ["N", 0.1667, 0.1667, 0.3451], ["N", 0.3333, 0.5, 0.3451], ["N", 0.5, 0.8333, 0.3451], ["N", 0.5, 0.3333, 0.3451], ["N", 0.6667, 0.6667, 0.3451], ["N", 0.8333, 1.0, 0.3451], ["N", 0.6667, 0.1667, 0.3451], ["N", 0.8333, 0.5, 0.3451], ["N", 0.0, 0.8333, 0.3451], ["N", 1.0, 0.3333, 0.3451], ["H", 0.3333, 1.0, 0.3245], ["H", 0.1667, 0.1667, 0.3245], ["H", 0.3333, 0.5, 0.3245], ["H", 0.5, 0.8333, 0.3245], ["H", 0.6667, 0.6667, 0.3245], ["H", 0.6667, 0.1667, 0.3245], ["H", 0.8333, 0.5, 0.3245], ["H", 0.0, 0.8333, 0.3245], ["H", 1.0, 0.3333, 0.3245], ["Ga", 0.0006, 0.5048, 0.0015], ["Ga", 0.1633, 0.8341, 0.0018], ["Ga", 0.9953, 0.9982, 0.0004], ["Ga", 0.169, 0.332, 0.0001], ["Ga", 0.3283, 0.6648, 0.0023], ["Ga", 0.3308, 0.1663, 0.0017], ["Ga", 0.4983, 0.4977, 0.9995], ["Ga", 0.6582, 0.8339, 0.9969], ["Ga", 0.4945, 0.9967, 0.0009], ["Ga", 0.6662, 0.3368, 0.9964], ["Ga", 0.8321, 0.6675, 0.9989], ["Ga", 0.8337, 0.1694, 0.0012], ["N", 0.1636, 0.6679, 0.0146], ["N", 0.3319, 0.9999, 0.0142], ["N", 0.1632, 0.1632, 0.0142], ["N", 0.3336, 0.4981, 0.0131], ["N", 0.497, 0.8334, 0.0138], ["N", 0.5017, 0.3337, 0.0126], ["N", 0.6632, 0.6685, 0.0109], ["N", 0.8251, 0.9981, 0.0125], ["N", 0.6636, 0.1679, 0.011], ["N", 0.8295, 0.4991, 0.0132], ["N", 0.9944, 0.8328, 0.0136], ["N", 0.0026, 0.3362, 0.0132], ["Ga", 0.1661, 0.6668, 0.0535], ["Ga", 0.3332, 0.9998, 0.0532], ["Ga", 0.166, 0.1658, 0.053], ["Ga", 0.3337, 0.4991, 0.0527], ["Ga", 0.5007, 0.8337, 0.0528], ["Ga", 0.5013, 0.3338, 0.0522], ["Ga", 0.6666, 0.6676, 0.0515], ["Ga", 0.8316, 0.999, 0.0522], ["Ga", 0.6662, 0.1677, 0.0519], ["Ga", 0.8322, 0.4998, 0.0523], ["Ga", 0.9988, 0.833, 0.0527], ["Ga", 0.0011, 0.3341, 0.0527], ["N", 0.0, 0.5, 0.0656], ["N", 0.1667, 0.8333, 0.0656], ["N", 0.0, 0.0, 0.0656], ["N", 0.1667, 0.3333, 0.0656], ["N", 0.3333, 0.6667, 0.0656], ["N", 0.3333, 0.1667, 0.0656], ["N", 0.5, 0.5, 0.0656], ["N", 0.6667, 0.8333, 0.0656], ["N", 0.5, 0.0, 0.0656], ["N", 0.6667, 0.3333, 0.0656], ["N", 0.8333, 0.6667, 0.0656], ["N", 0.8333, 0.1667, 0.0656], ["Ga", 0.0, 0.5, 0.1053], ["Ga", 0.1667, 0.8333, 0.1053], ["Ga", 0.0, 0.0, 0.1053], ["Ga", 0.1667, 0.3333, 0.1053], ["Ga", 0.3333, 0.6667, 0.1053], ["Ga", 0.3333, 0.1667, 0.1053], ["Ga", 0.5, 0.5, 0.1053], ["Ga", 0.6667, 0.8333, 0.1053], ["Ga", 0.5, 0.0, 0.1053], ["Ga", 0.6667, 0.3333, 0.1053], ["Ga", 0.8333, 0.6667, 0.1053], ["Ga", 0.8333, 0.1667, 0.1053], ["N", 0.1667, 0.6667, 0.1183], ["N", 0.3333, 1.0, 0.1183], ["N", 0.1667, 0.1667, 0.1183], ["N", 0.3333, 0.5, 0.1183], ["N", 0.5, 0.8333, 0.1183], ["N", 0.5, 0.3333, 0.1183], ["N", 0.6667, 0.6667, 0.1183], ["N", 0.8333, 1.0, 0.1183], ["N", 0.6667, 0.1667, 0.1183], ["N", 0.8333, 0.5, 0.1183], ["N", 0.0, 0.8333, 0.1183], ["N", 1.0, 0.3333, 0.1183], ["Ga", 0.1667, 0.6667, 0.1579], ["Ga", 0.3333, 1.0, 0.1579], ["Ga", 0.1667, 0.1667, 0.1579], ["Ga", 0.3333, 0.5, 0.1579], ["Ga", 0.5, 0.8333, 0.1579], ["Ga", 0.5, 0.3333, 0.1579], ["Ga", 0.6667, 0.6667, 0.1579], ["Ga", 0.8333, 1.0, 0.1579], ["Ga", 0.6667, 0.1667, 0.1579], ["Ga", 0.8333, 0.5, 0.1579], ["Ga", 0.0, 0.8333, 0.1579], ["Ga", 1.0, 0.3333, 0.1579], ["N", 0.0, 0.5, 0.1709], ["N", 0.1667, 0.8333, 0.1709], ["N", 0.0, 0.0, 0.1709], ["N", 0.1667, 0.3333, 0.1709], ["N", 0.3333, 0.6667, 0.1709], ["N", 0.3333, 0.1667, 0.1709], ["N", 0.5, 0.5, 0.1709], ["N", 0.6667, 0.8333, 0.1709], ["N", 0.5, 0.0, 0.1709], ["N", 0.6667, 0.3333, 0.1709], ["N", 0.8333, 0.6667, 0.1709], ["N", 0.8333, 0.1667, 0.1709], ["Ga", 0.0, 0.5, 0.2106], ["Ga", 0.1667, 0.8333, 0.2106], ["Ga", 0.0, 0.0, 0.2106], ["Ga", 0.1667, 0.3333, 0.2106], ["Ga", 0.3333, 0.6667, 0.2106], ["Ga", 0.3333, 0.1667, 0.2106], ["Ga", 0.5, 0.5, 0.2106], ["Ga", 0.6667, 0.8333, 0.2106], ["Ga", 0.5, 0.0, 0.2106], ["Ga", 0.6667, 0.3333, 0.2106], ["Ga", 0.8333, 0.6667, 0.2106], ["Ga", 0.8333, 0.1667, 0.2106], ["N", 0.1667, 0.6667, 0.2235], ["N", 0.3333, 1.0, 0.2235], ["N", 0.1667, 0.1667, 0.2235], ["N", 0.3333, 0.5, 0.2235], ["N", 0.5, 0.8333, 0.2235], ["N", 0.5, 0.3333, 0.2235], ["N", 0.6667, 0.6667, 0.2235], ["N", 0.8333, 1.0, 0.2235], ["N", 0.6667, 0.1667, 0.2235], ["N", 0.8333, 0.5, 0.2235], ["N", 0.0, 0.8333, 0.2235], ["N", 1.0, 0.3333, 0.2235], ["H", 0.3333, 1.0, 0.2442], ["H", 0.1667, 0.1667, 0.2442], ["H", 0.3333, 0.5, 0.2442], ["H", 0.5, 0.8333, 0.2442], ["H", 0.6667, 0.6667, 0.2442], ["H", 0.6667, 0.1667, 0.2442], ["H", 0.8333, 0.5, 0.2442], ["H", 0.0, 0.8333, 0.2442], ["H", 1.0, 0.3333, 0.2442], ["Ge", 0.7143, 0.6581, 0.8807], ["Ge", 0.7404, 0.6156, 0.6838], ["Ge", 0.2163, 0.7379, 0.9001], ["N", 0.6455, 0.7625, 0.8148], ["N", 0.8282, 0.159, 0.6092], ["O", 0.2806, 0.7428, 0.7274], ["O", 0.495, 0.1933, 0.7107], ["O", 0.0532, 0.8964, 0.7434], ["O", 0.5213, 0.499, 0.7945], ["O", 0.8731, 0.2146, 0.963], ["N", 0.3951, 0.7823, 0.9132], ["N", 0.5347, 0.5808, 0.6077], ["N", 0.3299, 0.9693, 0.7645], ["Ge", 0.3885, 0.3555, 0.7786], ["Ge", 0.088, 0.0472, 0.6646], ["Ge", 0.9846, 0.7119, 0.8088], ["Ge", 0.4756, 0.7412, 0.8845], ["O", 0.6221, 0.1605, 0.7826], ["O", 0.2413, 0.3799, 0.7818], ["O", 0.6109, 0.8175, 0.6979], ["Ge", 0.7776, 0.2019, 0.842], ["N", 0.8563, 0.6947, 0.6073], ["Ge", 0.6486, 0.5943, 0.8185], ["O", 0.647, 0.2478, 0.8415], ["Ge", 0.4507, 0.8008, 0.9488], ["O", 0.1234, 0.3373, 0.8769], ["O", 0.0364, 0.6575, 0.8367], ["O", 0.8163, 0.7443, 0.7082], ["Ge", 0.4428, 0.0903, 0.7915], ["O", 0.1179, 0.1754, 0.7498], ["N", 0.3259, 0.287, 0.9075], ["O", 0.6157, 0.8389, 0.9602], ["N", 0.0492, 0.713, 0.9123], ["O", 0.8984, 0.3717, 0.6521], ["Ge", 0.8597, 0.3638, 0.9484], ["Ge", 0.4054, 0.603, 0.6278], ["Ge", 0.9787, 0.1409, 0.6199], ["O", 0.9861, 0.0051, 0.6044], ["O", 0.0692, 0.8981, 0.8021], ["O", 0.3886, 0.9751, 0.8188], ["O", 0.9259, 0.3725, 0.9163], ["Ge", 0.6345, 0.83, 0.7812], ["N", 0.1763, 0.3028, 0.9625], ["O", 0.3452, 0.1573, 0.9646], ["O", 0.3469, 0.033, 0.9166], ["O", 0.2992, 0.6258, 0.6052], ["Ge", 0.6662, 0.3817, 0.8645], ["O", 0.4997, 0.4643, 0.9608], ["O", 0.695, 0.689, 0.6564], ["O", 0.9952, 0.4606, 0.6021], ["O", 0.2442, 0.1509, 0.647], ["Ge", 0.3825, 0.9565, 0.8539], ["Ge", 0.7895, 0.1709, 0.7849], ["O", 0.6937, 0.3288, 0.6063], ["N", 0.9221, 0.2912, 0.7599], ["O", 0.1389, 0.2887, 0.6077], ["N", 0.1749, 0.9099, 0.6035], ["O", 0.2341, 0.8527, 0.8731], ["O", 0.0721, 0.6756, 0.6384], ["O", 0.5443, 0.0151, 0.6774], ["O", 0.4333, 0.3623, 0.7442], ["O", 0.137, 0.5711, 0.6825], ["Ge", 0.6351, 0.8644, 0.843], ["O", 0.9806, 0.1189, 0.6548], ["O", 0.6988, 0.8562, 0.6067], ["N", 0.6599, 0.7921, 0.8758], ["O", 0.7704, 0.2366, 0.7094], ["O", 0.8738, 0.0035, 0.7221], ["O", 0.0068, 0.8733, 0.6548], ["Ge", 0.4047, 0.1834, 0.896], ["Ge", 0.9947, 0.549, 0.6631], ["O", 0.4467, 0.7338, 0.6522], ["O", 0.3876, 0.5669, 0.8709], ["O", 0.5558, 0.9841, 0.7333], ["Ge", 0.5922, 0.109, 0.708], ["O", 0.8442, 0.4519, 0.8712], ["Ge", 0.1408, 0.8769, 0.7712], ["O", 0.9652, 0.0069, 0.9641], ["O", 0.3843, 0.116, 0.8631], ["N", 0.6249, 0.517, 0.8528], ["N", 0.6943, 0.3565, 0.9566], ["O", 0.8549, 0.5572, 0.6774], ["N", 0.6495, 0.5584, 0.9108], ["O", 0.8042, 0.6225, 0.8032], ["O", 0.3284, 0.4431, 0.6463], ["O", 0.5895, 0.4738, 0.6973], ["O", 0.9722, 0.144, 0.916], ["Ge", 0.1069, 0.3252, 0.7568], ["O", 0.3187, 0.6622, 0.9659], ["Ge", 0.2892, 0.2959, 0.6273], ["Ge", 0.7061, 0.6919, 0.6209], ["O", 0.1343, 0.0741, 0.6981], ["Ge", 0.4014, 0.8654, 0.7504], ["Ge", 0.9816, 0.6283, 0.8717], ["O", 0.5878, 0.2906, 0.8949], ["Ge", 0.0301, 0.7971, 0.6247], ["N", 0.8377, 0.667, 0.9604], ["Ge", 0.846, 0.3399, 0.6184], ["Ge", 0.5639, 0.3618, 0.7247], ["Ge", 0.3123, 0.999, 0.9508], ["Ge", 0.6874, 0.5181, 0.9424], ["O", 0.1835, 0.4469, 0.7302], ["O", 0.6651, 0.7534, 0.7525], ["O", 0.3839, 0.2105, 0.7946], ["O", 0.9794, 0.5296, 0.7267], ["Ge", 0.8471, 0.3634, 0.7357], ["O", 0.8319, 0.1803, 0.8734], ["O", 0.1226, 0.5874, 0.8797], ["Ge", 0.3342, 0.3708, 0.9416], ["N", 0.1583, 0.8475, 0.9638], ["O", 0.7145, 0.032, 0.8289], ["O", 0.4523, 0.9635, 0.9622], ["Ge", 0.7356, 0.832, 0.7215], ["Ge", 0.9695, 0.2724, 0.8954], ["Ge", 0.5815, 0.8822, 0.668], ["O", 0.4631, 0.7993, 0.7759], ["O", 0.9979, 0.5215, 0.9634], ["Ge", 0.0424, 0.0327, 0.7286], ["O", 0.8817, 0.2763, 0.8133], ["N", 0.4774, 0.8578, 0.8576], ["Ge", 0.0072, 0.709, 0.9466], ["O", 0.8917, 0.7293, 0.8707], ["O", 0.313, 0.4985, 0.9235], ["O", 0.7662, 0.0065, 0.7768], ["O", 0.5292, 0.9863, 0.6057], ["O", 0.7118, 0.3975, 0.7444], ["Ge", 0.6653, 0.9872, 0.6228], ["Ge", 0.1503, 0.5756, 0.7179], ["Ge", 0.2911, 0.4214, 0.8912], ["O", 0.0673, 0.6955, 0.7785], ["O", 0.3821, 0.2892, 0.6], ["Ge", 0.0089, 0.166, 0.9501]]}, "structure_after_r2scan": {"lattice_angstrom": [[9.567, 5.524, 0.0], [-9.567, 5.524, 0.0], [0.0, 0.0, 49.339]], "sites_fractional": [["Ga", 0.0025, 0.4987, 0.5672], ["Ga", 0.1708, 0.8367, 0.5692], ["Ga", 0.001, 0.9968, 0.5668], ["Ga", 0.165, 0.3279, 0.5679], ["Ga", 0.3309, 0.6608, 0.5692], ["Ga", 0.3394, 0.174, 0.569], ["Ga", 0.5005, 0.4993, 0.5714], ["Ga", 0.6678, 0.8299, 0.5678], ["Ga", 0.5034, 0.9979, 0.5691], ["Ga", 0.6705, 0.3341, 0.5692], ["Ga", 0.8388, 0.6675, 0.569], ["Ga", 0.831, 0.163, 0.567], ["N", 0.1687, 0.6688, 0.5558], ["N", 0.3405, 0.0054, 0.5566], ["N", 0.1685, 0.1641, 0.5552], ["N", 0.3324, 0.4935, 0.5562], ["N", 0.4994, 0.8278, 0.556], ["N", 0.509, 0.3392, 0.5555], ["N", 0.6703, 0.6655, 0.5559], ["N", 0.8324, 0.9979, 0.5549], ["N", 0.6674, 0.1655, 0.5553], ["N", 0.8361, 0.501, 0.5554], ["N", 0.0019, 0.8328, 0.5546], ["N", 0.0004, 0.3278, 0.5549], ["Ga", 0.1672, 0.6675, 0.5162], ["Ga", 0.3347, 0.0014, 0.5167], ["Ga", 0.1675, 0.1667, 0.5159], ["Ga", 0.3339, 0.4991, 0.5165], ["Ga", 0.4997, 0.8325, 0.5164], ["Ga", 0.5019, 0.3351, 0.5165], ["Ga", 0.667, 0.6659, 0.5165], ["Ga", 0.8329, 0.9996, 0.5156], ["Ga", 0.6663, 0.1668, 0.516], ["Ga", 0.833, 0.5002, 0.5162], ["Ga", 0.0003, 0.8328, 0.5156], ["Ga", 0.0003, 0.3325, 0.5156], ["N", 0.0, 0.5, 0.5031], ["N", 0.1667, 0.8333, 0.5031], ["N", 0.0, 0.0, 0.5031], ["N", 0.1667, 0.3333, 0.5031], ["N", 0.3333, 0.6667, 0.5031], ["N", 0.3333, 0.1667, 0.5031], ["N", 0.5, 0.5, 0.5031], ["N", 0.6667, 0.8333, 0.5031], ["N", 0.5, 0.0, 0.5031], ["N", 0.6667, 0.3333, 0.5031], ["N", 0.8333, 0.6667, 0.5031], ["N", 0.8333, 0.1667, 0.5031], ["Ga", 0.0, 0.5, 0.4634], ["Ga", 0.1667, 0.8333, 0.4634], ["Ga", 0.0, 0.0, 0.4634], ["Ga", 0.1667, 0.3333, 0.4634], ["Ga", 0.3333, 0.6667, 0.4634], ["Ga", 0.3333, 0.1667, 0.4634], ["Ga", 0.5, 0.5, 0.4634], ["Ga", 0.6667, 0.8333, 0.4634], ["Ga", 0.5, 0.0, 0.4634], ["Ga", 0.6667, 0.3333, 0.4634], ["Ga", 0.8333, 0.6667, 0.4634], ["Ga", 0.8333, 0.1667, 0.4634], ["N", 0.1667, 0.6667, 0.4504], ["N", 0.3333, 1.0, 0.4504], ["N", 0.1667, 0.1667, 0.4504], ["N", 0.3333, 0.5, 0.4504], ["N", 0.5, 0.8333, 0.4504], ["N", 0.5, 0.3333, 0.4504], ["N", 0.6667, 0.6667, 0.4504], ["N", 0.8333, 1.0, 0.4504], ["N", 0.6667, 0.1667, 0.4504], ["N", 0.8333, 0.5, 0.4504], ["N", 0.0, 0.8333, 0.4504], ["N", 1.0, 0.3333, 0.4504], ["Ga", 0.1667, 0.6667, 0.4108], ["Ga", 0.3333, 1.0, 0.4108], ["Ga", 0.1667, 0.1667, 0.4108], ["Ga", 0.3333, 0.5, 0.4108], ["Ga", 0.5, 0.8333, 0.4108], ["Ga", 0.5, 0.3333, 0.4108], ["Ga", 0.6667, 0.6667, 0.4108], ["Ga", 0.8333, 1.0, 0.4108], ["Ga", 0.6667, 0.1667, 0.4108], ["Ga", 0.8333, 0.5, 0.4108], ["Ga", 0.0, 0.8333, 0.4108], ["Ga", 1.0, 0.3333, 0.4108], ["N", 0.0, 0.5, 0.3978], ["N", 0.1667, 0.8333, 0.3978], ["N", 0.0, 0.0, 0.3978], ["N", 0.1667, 0.3333, 0.3978], ["N", 0.3333, 0.6667, 0.3978], ["N", 0.3333, 0.1667, 0.3978], ["N", 0.5, 0.5, 0.3978], ["N", 0.6667, 0.8333, 0.3978], ["N", 0.5, 0.0, 0.3978], ["N", 0.6667, 0.3333, 0.3978], ["N", 0.8333, 0.6667, 0.3978], ["N", 0.8333, 0.1667, 0.3978], ["Ga", 0.0, 0.5, 0.3581], ["Ga", 0.1667, 0.8333, 0.3581], ["Ga", 0.0, 0.0, 0.3581], ["Ga", 0.1667, 0.3333, 0.3581], ["Ga", 0.3333, 0.6667, 0.3581], ["Ga", 0.3333, 0.1667, 0.3581], ["Ga", 0.5, 0.5, 0.3581], ["Ga", 0.6667, 0.8333, 0.3581], ["Ga", 0.5, 0.0, 0.3581], ["Ga", 0.6667, 0.3333, 0.3581], ["Ga", 0.8333, 0.6667, 0.3581], ["Ga", 0.8333, 0.1667, 0.3581], ["N", 0.1667, 0.6667, 0.3451], ["N", 0.3333, 1.0, 0.3451], ["N", 0.1667, 0.1667, 0.3451], ["N", 0.3333, 0.5, 0.3451], ["N", 0.5, 0.8333, 0.3451], ["N", 0.5, 0.3333, 0.3451], ["N", 0.6667, 0.6667, 0.3451], ["N", 0.8333, 1.0, 0.3451], ["N", 0.6667, 0.1667, 0.3451], ["N", 0.8333, 0.5, 0.3451], ["N", 0.0, 0.8333, 0.3451], ["N", 1.0, 0.3333, 0.3451], ["H", 0.3333, 1.0, 0.3245], ["H", 0.1667, 0.1667, 0.3245], ["H", 0.3333, 0.5, 0.3245], ["H", 0.5, 0.8333, 0.3245], ["H", 0.6667, 0.6667, 0.3245], ["H", 0.6667, 0.1667, 0.3245], ["H", 0.8333, 0.5, 0.3245], ["H", 0.0, 0.8333, 0.3245], ["H", 1.0, 0.3333, 0.3245], ["Ga", 0.0006, 0.5062, 0.0016], ["Ga", 0.1636, 0.8357, 0.0017], ["Ga", 0.9955, 0.0001, 0.0005], ["Ga", 0.1689, 0.3332, 0.0002], ["Ga", 0.3281, 0.6661, 0.0025], ["Ga", 0.331, 0.1675, 0.0019], ["Ga", 0.4983, 0.4988, 0.9999], ["Ga", 0.6577, 0.835, 0.997], ["Ga", 0.4944, 0.9976, 0.0009], ["Ga", 0.6664, 0.338, 0.9967], ["Ga", 0.8316, 0.6689, 0.999], ["Ga", 0.8338, 0.1706, 0.0013], ["N", 0.1635, 0.6694, 0.0146], ["N", 0.3321, 0.001, 0.0142], ["N", 0.1636, 0.1646, 0.0142], ["N", 0.3339, 0.4994, 0.0131], ["N", 0.497, 0.8347, 0.0139], ["N", 0.502, 0.335, 0.0127], ["N", 0.6632, 0.6698, 0.011], ["N", 0.8249, 0.9992, 0.0125], ["N", 0.6637, 0.169, 0.011], ["N", 0.8297, 0.5006, 0.0132], ["N", 0.9945, 0.834, 0.0135], ["N", 0.0027, 0.3377, 0.0132], ["Ga", 0.166, 0.667, 0.0535], ["Ga", 0.3332, 0.9999, 0.0533], ["Ga", 0.166, 0.166, 0.0531], ["Ga", 0.3336, 0.4993, 0.0528], ["Ga", 0.5007, 0.8339, 0.0529], ["Ga", 0.5013, 0.3339, 0.0523], ["Ga", 0.6665, 0.6677, 0.0516], ["Ga", 0.8315, 0.9991, 0.0522], ["Ga", 0.6661, 0.1678, 0.052], ["Ga", 0.8322, 0.5, 0.0523], ["Ga", 0.9987, 0.8332, 0.0527], ["Ga", 0.0011, 0.3344, 0.0528], ["N", 0.0, 0.5, 0.0656], ["N", 0.1667, 0.8333, 0.0656], ["N", 0.0, 0.0, 0.0656], ["N", 0.1667, 0.3333, 0.0656], ["N", 0.3333, 0.6667, 0.0656], ["N", 0.3333, 0.1667, 0.0656], ["N", 0.5, 0.5, 0.0656], ["N", 0.6667, 0.8333, 0.0656], ["N", 0.5, 0.0, 0.0656], ["N", 0.6667, 0.3333, 0.0656], ["N", 0.8333, 0.6667, 0.0656], ["N", 0.8333, 0.1667, 0.0656], ["Ga", 0.0, 0.5, 0.1053], ["Ga", 0.1667, 0.8333, 0.1053], ["Ga", 0.0, 0.0, 0.1053], ["Ga", 0.1667, 0.3333, 0.1053], ["Ga", 0.3333, 0.6667, 0.1053], ["Ga", 0.3333, 0.1667, 0.1053], ["Ga", 0.5, 0.5, 0.1053], ["Ga", 0.6667, 0.8333, 0.1053], ["Ga", 0.5, 0.0, 0.1053], ["Ga", 0.6667, 0.3333, 0.1053], ["Ga", 0.8333, 0.6667, 0.1053], ["Ga", 0.8333, 0.1667, 0.1053], ["N", 0.1667, 0.6667, 0.1183], ["N", 0.3333, 1.0, 0.1183], ["N", 0.1667, 0.1667, 0.1183], ["N", 0.3333, 0.5, 0.1183], ["N", 0.5, 0.8333, 0.1183], ["N", 0.5, 0.3333, 0.1183], ["N", 0.6667, 0.6667, 0.1183], ["N", 0.8333, 1.0, 0.1183], ["N", 0.6667, 0.1667, 0.1183], ["N", 0.8333, 0.5, 0.1183], ["N", 0.0, 0.8333, 0.1183], ["N", 1.0, 0.3333, 0.1183], ["Ga", 0.1667, 0.6667, 0.1579], ["Ga", 0.3333, 1.0, 0.1579], ["Ga", 0.1667, 0.1667, 0.1579], ["Ga", 0.3333, 0.5, 0.1579], ["Ga", 0.5, 0.8333, 0.1579], ["Ga", 0.5, 0.3333, 0.1579], ["Ga", 0.6667, 0.6667, 0.1579], ["Ga", 0.8333, 1.0, 0.1579], ["Ga", 0.6667, 0.1667, 0.1579], ["Ga", 0.8333, 0.5, 0.1579], ["Ga", 0.0, 0.8333, 0.1579], ["Ga", 1.0, 0.3333, 0.1579], ["N", 0.0, 0.5, 0.1709], ["N", 0.1667, 0.8333, 0.1709], ["N", 0.0, 0.0, 0.1709], ["N", 0.1667, 0.3333, 0.1709], ["N", 0.3333, 0.6667, 0.1709], ["N", 0.3333, 0.1667, 0.1709], ["N", 0.5, 0.5, 0.1709], ["N", 0.6667, 0.8333, 0.1709], ["N", 0.5, 0.0, 0.1709], ["N", 0.6667, 0.3333, 0.1709], ["N", 0.8333, 0.6667, 0.1709], ["N", 0.8333, 0.1667, 0.1709], ["Ga", 0.0, 0.5, 0.2106], ["Ga", 0.1667, 0.8333, 0.2106], ["Ga", 0.0, 0.0, 0.2106], ["Ga", 0.1667, 0.3333, 0.2106], ["Ga", 0.3333, 0.6667, 0.2106], ["Ga", 0.3333, 0.1667, 0.2106], ["Ga", 0.5, 0.5, 0.2106], ["Ga", 0.6667, 0.8333, 0.2106], ["Ga", 0.5, 0.0, 0.2106], ["Ga", 0.6667, 0.3333, 0.2106], ["Ga", 0.8333, 0.6667, 0.2106], ["Ga", 0.8333, 0.1667, 0.2106], ["N", 0.1667, 0.6667, 0.2235], ["N", 0.3333, 1.0, 0.2235], ["N", 0.1667, 0.1667, 0.2235], ["N", 0.3333, 0.5, 0.2235], ["N", 0.5, 0.8333, 0.2235], ["N", 0.5, 0.3333, 0.2235], ["N", 0.6667, 0.6667, 0.2235], ["N", 0.8333, 1.0, 0.2235], ["N", 0.6667, 0.1667, 0.2235], ["N", 0.8333, 0.5, 0.2235], ["N", 0.0, 0.8333, 0.2235], ["N", 1.0, 0.3333, 0.2235], ["H", 0.3333, 1.0, 0.2442], ["H", 0.1667, 0.1667, 0.2442], ["H", 0.3333, 0.5, 0.2442], ["H", 0.5, 0.8333, 0.2442], ["H", 0.6667, 0.6667, 0.2442], ["H", 0.6667, 0.1667, 0.2442], ["H", 0.8333, 0.5, 0.2442], ["H", 0.0, 0.8333, 0.2442], ["H", 1.0, 0.3333, 0.2442], ["Ge", 0.7087, 0.6625, 0.8805], ["Ge", 0.7221, 0.6015, 0.684], ["Ge", 0.2146, 0.7427, 0.8998], ["N", 0.6345, 0.7615, 0.8149], ["N", 0.8223, 0.1525, 0.609], ["O", 0.2585, 0.7342, 0.7289], ["O", 0.4701, 0.1799, 0.7124], ["O", 0.0378, 0.8898, 0.7424], ["O", 0.4962, 0.4929, 0.7967], ["O", 0.8734, 0.2179, 0.9632], ["N", 0.3908, 0.785, 0.9135], ["N", 0.525, 0.5749, 0.6076], ["N", 0.3127, 0.9616, 0.7651], ["Ge", 0.3687, 0.3499, 0.7792], ["Ge", 0.0776, 0.0406, 0.6647], ["Ge", 0.9669, 0.7069, 0.808], ["Ge", 0.4717, 0.7461, 0.8846], ["O", 0.606, 0.1558, 0.7831], ["O", 0.2187, 0.3684, 0.7828], ["O", 0.5945, 0.8076, 0.6976], ["Ge", 0.7732, 0.203, 0.8419], ["N", 0.8461, 0.6883, 0.6078], ["Ge", 0.6328, 0.5922, 0.8186], ["O", 0.643, 0.2497, 0.8424], ["Ge", 0.4478, 0.8009, 0.9488], ["O", 0.1207, 0.3415, 0.8768], ["O", 0.0234, 0.6608, 0.8365], ["O", 0.7956, 0.7273, 0.7091], ["Ge", 0.4265, 0.0861, 0.7912], ["O", 0.0959, 0.1659, 0.7502], ["N", 0.3228, 0.2913, 0.9077], ["O", 0.6122, 0.8365, 0.9604], ["N", 0.0459, 0.7116, 0.9123], ["O", 0.888, 0.3599, 0.6524], ["Ge", 0.8592, 0.3655, 0.9483], ["Ge", 0.3939, 0.5947, 0.6277], ["Ge", 0.9729, 0.1337, 0.6193], ["O", 0.9855, 0.9996, 0.6039], ["O", 0.0488, 0.8923, 0.8013], ["O", 0.3762, 0.9747, 0.8191], ["O", 0.931, 0.3777, 0.9167], ["Ge", 0.6195, 0.826, 0.781], ["N", 0.1765, 0.3052, 0.9625], ["O", 0.3445, 0.158, 0.9649], ["O", 0.3504, 0.0386, 0.9168], ["O", 0.2901, 0.6195, 0.6048], ["Ge", 0.663, 0.385, 0.8644], ["O", 0.4999, 0.4663, 0.9609], ["O", 0.684, 0.681, 0.6566], ["O", 0.9877, 0.458, 0.6026], ["O", 0.234, 0.1429, 0.6473], ["Ge", 0.3776, 0.9607, 0.854], ["Ge", 0.7729, 0.166, 0.7846], ["O", 0.6871, 0.3232, 0.6064], ["N", 0.9019, 0.2834, 0.7594], ["O", 0.1328, 0.2827, 0.6075], ["N", 0.1596, 0.8914, 0.6045], ["O", 0.2296, 0.8598, 0.8737], ["O", 0.0606, 0.6653, 0.6403], ["O", 0.5233, 0.0043, 0.6777], ["O", 0.4174, 0.361, 0.7451], ["O", 0.1207, 0.5584, 0.6837], ["Ge", 0.6274, 0.8656, 0.8429], ["O", 0.9692, 0.1094, 0.6542], ["O", 0.6952, 0.8525, 0.6072], ["N", 0.655, 0.796, 0.876], ["O", 0.7477, 0.2277, 0.7091], ["O", 0.8556, 0.992, 0.7211], ["O", 0.9964, 0.8652, 0.6558], ["Ge", 0.4017, 0.1884, 0.8962], ["Ge", 0.9787, 0.535, 0.6642], ["O", 0.433, 0.7238, 0.6523], ["O", 0.3851, 0.5718, 0.871], ["O", 0.537, 0.9736, 0.7334], ["Ge", 0.5697, 0.0984, 0.7082], ["O", 0.8392, 0.4579, 0.873], ["Ge", 0.1233, 0.8714, 0.7706], ["O", 0.9658, 0.0109, 0.9642], ["O", 0.3838, 0.1226, 0.8634], ["N", 0.6216, 0.5206, 0.8534], ["N", 0.6932, 0.358, 0.9566], ["O", 0.834, 0.5406, 0.6767], ["N", 0.6426, 0.5704, 0.9122], ["O", 0.7856, 0.6123, 0.8033], ["O", 0.319, 0.4349, 0.6462], ["O", 0.5693, 0.4598, 0.697], ["O", 0.9692, 0.1449, 0.9159], ["Ge", 0.0859, 0.3161, 0.7574], ["O", 0.3154, 0.6638, 0.9662], ["Ge", 0.2821, 0.2882, 0.6273], ["Ge", 0.6952, 0.6864, 0.6211], ["O", 0.1214, 0.0733, 0.6983], ["Ge", 0.3837, 0.8578, 0.751], ["Ge", 0.9769, 0.6332, 0.8716], ["O", 0.5845, 0.3035, 0.8958], ["Ge", 0.0142, 0.7818, 0.6263], ["N", 0.8345, 0.6663, 0.9602], ["Ge", 0.8391, 0.3329, 0.6184], ["Ge", 0.5422, 0.3515, 0.7251], ["Ge", 0.312, 0.0008, 0.9507], ["Ge", 0.6821, 0.5166, 0.9428], ["O", 0.1665, 0.4397, 0.7314], ["O", 0.6477, 0.7465, 0.7527], ["O", 0.3672, 0.2055, 0.7949], ["O", 0.9592, 0.5214, 0.7266], ["Ge", 0.8262, 0.3548, 0.7353], ["O", 0.8265, 0.1839, 0.8738], ["O", 0.1199, 0.5935, 0.8789], ["Ge", 0.3329, 0.3765, 0.9414], ["N", 0.1566, 0.849, 0.9636], ["O", 0.7096, 0.0331, 0.8293], ["O", 0.4502, 0.9636, 0.9625], ["Ge", 0.7178, 0.8205, 0.7212], ["Ge", 0.9665, 0.2731, 0.8951], ["Ge", 0.5639, 0.8746, 0.668], ["O", 0.448, 0.7963, 0.777], ["O", 0.9961, 0.5252, 0.9635], ["Ge", 0.0251, 0.0265, 0.7282], ["O", 0.871, 0.2755, 0.8126], ["N", 0.4732, 0.8639, 0.8583], ["Ge", 0.0054, 0.709, 0.9468], ["O", 0.8879, 0.7352, 0.8728], ["O", 0.3106, 0.5036, 0.9234], ["O", 0.7515, 0.0018, 0.7771], ["O", 0.5223, 0.9815, 0.6058], ["O", 0.6918, 0.3898, 0.7445], ["Ge", 0.6583, 0.9823, 0.623], ["Ge", 0.1315, 0.5667, 0.7191], ["Ge", 0.2882, 0.4258, 0.8911], ["O", 0.0502, 0.6896, 0.7782], ["O", 0.3766, 0.2785, 0.6008], ["Ge", 0.0092, 0.1693, 0.9499]]}, "definitions": "The barrier for holes is the channel's valence edge less the insulator's, and that for electrons is the insulator's conduction edge less the channel's. By our own rule, the glass's valence edge passes over one filled level for every 20 anions, which in oxides usually puts it 0.2 to 0.7 eV under the highest, and with nitrogen can put it further. Its conduction edge passes over up to as many empty levels that are spread over fewer than ten atoms.", "notes_on_the_results": {"why_null": "Most of this design's stacks have no gap, so charge can cross their interfaces and pin the line-up. The mean barriers are left null, as are those of each stack with no gap."}, "run_times": ["r²SCAN and HSE06 on the channel's crystal (4 atoms): 11 s on 16 vCPUs (Intel Xeon).", "melt, quench and vibrations of the glass with PET-MAD, 6 runs (118 atoms): 2,355 to 3,164 s each on 4 vCPUs (AMD EPYC, Intel Xeon).", "r²SCAN relaxation of the glass in the DFT code, 6 runs (118 atoms): 177 to 550 s each on 16 vCPUs (AMD EPYC, Intel Xeon).", "levels of the glass in the DFT code, once with HSE06 and twice with dielectric-dependent PBE0, 6 runs (118 atoms): 454 to 1,623 s each on 16 vCPUs (AMD EPYC, Intel Xeon).", "melt and quench of the insulator on the channel with PET-MAD, 10 runs (300 atoms): 573 to 1,973 s each on 16 vCPUs (AMD EPYC, Intel Xeon).", "r²SCAN relaxation of the stack in the DFT code, 10 runs (390 atoms): 451 to 2,076 s each on 16 vCPUs (AMD EPYC, Intel Xeon)."]}